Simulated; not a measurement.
{"material": "Cmcm Zr₃AlN(001) on Cmcm ScGe₂(021)", "family": "joints between two conductors", "design": {"substrate": "ScGe2", "film": "Zr3AlN", "fit": 1}, "method": "One abrupt interface between two stoichiometric slabs in vacuum, at 0 K, with the film strained to the substrate. Indices are on the axes of each space group's standard setting. Each crystal was relaxed beforehand in r²SCAN+rVV10 in VASP. The learned potential PET-MAD ranked its faces and endings, and with D3 chose the arrangement, and but for magnetic metals and some other magnets set the film's thinning and inner displacements and each slab's far face, which DFT holds as they are. r²SCAN+rVV10 in our DFT code (PAW, 480 eV, dipole correction) relaxed up to 6 Å on each side of the interface, and the same atoms of each slab alone, for up to three pairs of endings. The values are those of the pair with the highest work of separation less the cost of its two cuts, which is the potential's less what the bare slabs gain in DFT.", "check_against_measurements": {"summary": "The works were compared with published values for 30 pairs. The 6 pairs of solid elements, whose values rest on estimated surface energies, were 0.27 J/m² off (root mean square), but the 24 of a metal on a carbide, nitride or boride, mostly measured as liquid drops and then raised by 28% (the median by which the solid metals' calculated surface energies exceed their liquids' measured surface tensions), were 1.3 J/m² too high on average, and their differences hardly beat predicting none (1.15 against 1.26 J/m²). The work functions of 41 faces, nearly all of elements, were 0.31 eV off, and 0.11 eV too low on average. Works between other compounds, and the distance, are unchecked. About a fifth of the library was added after this comparison: most of its magnets, ordered alloys and semimetals, every crystal of over 24 atoms, and those with Pr, Nd or a noble gas.", "properties": {"work of separation": {"bar": "missed, with an error in a change of 1.18 J/m², against a bar of 0.45 and 1.44 for predicting no change", "least_change_taken_as_resolved": "1.45 J/m²"}, "contact potential": {"bar": "missed, with an error in a change of 0.41 eV, against a bar of 0.30 and 0.82 for predicting no change", "least_change_taken_as_resolved": "0.45 eV"}}}, "warnings": ["Nothing tests whether the two crystals would react, or whether this interface could be grown. Other faces, endings or oxygen contents can give very different values."], "caution": "Some of these results are doubtful; see the notes after them.", "substrate": {"formula": "ScGe2", "space_group": "Cmcm", "lattice_lengths_A": [3.868, 14.955, 3.777], "face": "(021)", "cells_in_the_ending": 1, "outer_planes_before_relaxing": "Ge, Ge at 0.4 Å, Sc at 1.1 Å, Sc at 1.4 Å", "bare_work_function_eV": 4.65}, "film": {"formula": "Zr3AlN", "space_group": "Cmcm", "lattice_lengths_A": [3.361, 11.527, 8.983], "face": "(001)", "cells_in_the_ending": 1, "outer_planes_before_relaxing": "ZrAl, Zr at 1.9 Å, N at 2.2 Å, Zr at 2.6 Å", "note": "The lattice lengths are the unstrained crystal's, and the bare levels the strained film's.", "bare_work_function_eV": 3.92}, "fit": "5 cells of Zr₃AlN(001) on 3 of ScGe₂(021), with [5-10] along [31-2], in 97.2 Å² and 147 atoms; the film is strained by +0.7% and −0.3% in the plane and −0.1% along its normal", "values": {"work_of_separation_J_per_m2": 2.7, "shortest_distance_across_A": 2.49, "contact_potential_eV": -0.74}, "standard_errors": {"work_of_separation_J_per_m2": 0.13, "contact_potential_eV": 0.18, "shortest_distance_across_A": 0.05}, "definitions": {"work_of_separation_J_per_m2": "The energy to part the interface into two relaxed slabs, with the film still strained.", "shortest_distance_across_A": "The shortest distance between an atom of the substrate and one of the film.", "contact_potential_eV": "The film's work function less the substrate's, on the bare faces that join.", "standard_errors": "Rough allowances for tied endings, a field in a slab, charge in r²SCAN's bands or a semimetal's gap on the k-mesh. They aren't statistical, and leave out the method's own error."}, "search": ["the learned potential PET-MAD, with D3's dispersion, relaxed 32 placings of 2 pairs of endings, and has a work of separation of 2.77 J/m² for this one", "ScGe₂ ends, before relaxing and in one cell of its face, in Ge, Ge at 0.4 Å, Sc at 1.1 Å, Sc at 1.4 Å", "Zr₃AlN ends, before relaxing and in one cell of its face, in ZrAl, Zr at 1.9 Å, N at 2.2 Å, Zr at 2.6 Å"], "other_endings": ["in the same DFT with Zr₃AlN ending in Zr, N at 0.4 Å, Zr at 0.8 Å, ZrAl at 2.6 Å, which ranks 0.28 J/m² behind: contact potential −1.09 eV and work of separation 2.43 J/m² (its joined cell's furthest atom, of Ge, moved 0.41 Å)", "another pair of endings ties with the first, in this ranking or in the potential's alone, so its values could have come first"], "bonding": "shortest distance across 2.49 Å (Al–Ge, the film's atom first); contacts within 1.17 times their covalent radii and 0.7 Å of both atoms' shortest: Al–Ge 10.3 per nm² at 2.49–2.73 Å, Zr–Ge 12.3 per nm² at 2.65–3.09 Å, Al–Sc 2.1 per nm² at 3.09–3.17 Å, Zr–Sc 1.0 per nm² at 3.37 Å", "structure": {"cell_A": [[5.802, 8.377, 0.0], [-5.802, 8.377, 0.0], [0.0, 0.0, 40.32]], "symbols": "Ge Ge Sc Sc Ge Ge Ge Ge Sc Sc Ge Ge Ge Ge Sc Sc Ge Ge Ge Ge Sc Sc Ge Ge Ge Ge Sc Sc Ge Ge Ge Ge Sc Sc Ge Ge Ge Ge Sc Sc Ge Ge Ge Ge Sc Sc Ge Ge Ge Ge Sc Sc Ge Ge Ge Ge Sc Sc Ge Ge Ge Ge Sc Sc Ge Ge Ge Ge Sc Sc Ge Ge Zr N Zr Zr Al Zr N Zr Zr Al Zr N Zr Zr Al Zr N Zr Zr Al Zr N Zr Zr Al Zr N Zr Zr Al Zr N Zr Zr Al Zr N Zr Zr Al Zr N Zr Zr Al Zr N Zr Zr Al Zr N Zr Zr Al Zr N Zr Zr Al Zr N Zr Zr Al Zr N Zr Zr Al Zr N Zr Zr Al", "substrate_atoms": 72, "positions_from_the_learned_potential_A": [[-0.0, 13.57, 7.27], [0.0, 9.78, 7.83], [-3.87, 6.97, 8.37], [1.94, 11.81, 8.62], [1.94, 8.91, 9.27], [0.0, 13.72, 9.72], [-0.0, 11.37, 10.64], [-3.87, 8.03, 11.1], [1.93, 13.58, 11.76], [1.93, 9.98, 12.09], [-0.0, 15.53, 12.74], [0.0, 12.11, 13.13], [-0.0, 9.75, 14.06], [-3.87, 6.34, 14.45], [1.93, 11.87, 15.12], [-0.01, 16.66, 15.4], [0.01, 13.79, 16.03], [-0.0, 10.41, 16.55], [-3.83, 8.01, 17.28], [1.96, 13.04, 17.82], [1.97, 10.16, 18.51], [-0.01, 15.03, 18.55], [-0.23, 13.41, 20.6], [-0.18, 10.27, 20.43], [1.93, 5.19, 7.27], [-3.86, 9.78, 7.83], [3.87, 6.97, 8.37], [-1.93, 11.81, 8.62], [-1.93, 8.91, 9.27], [1.93, 5.34, 9.72], [1.93, 2.99, 10.64], [3.87, 8.03, 11.1], [-1.93, 13.58, 11.76], [-1.93, 9.98, 12.09], [1.93, 7.15, 12.74], [1.93, 3.73, 13.13], [-3.87, 9.75, 14.06], [3.87, 6.34, 14.45], [-1.93, 11.86, 15.12], [1.88, 8.28, 15.44], [2.0, 5.43, 16.12], [-3.89, 10.41, 16.48], [3.85, 8.1, 17.33], [-1.97, 13.01, 17.83], [-2.03, 10.15, 18.46], [1.97, 6.58, 18.69], [2.0, 3.72, 19.45], [-3.86, 8.42, 19.68], [-1.93, 5.19, 7.27], [3.87, 9.78, 7.83], [0.0, 6.97, 8.37], [0.0, 3.43, 8.62], [0.0, 0.54, 9.27], [-1.93, 5.34, 9.72], [-1.93, 2.99, 10.64], [0.0, 8.03, 11.1], [-0.0, 5.2, 11.76], [-0.0, 1.6, 12.09], [-1.93, 7.15, 12.74], [-1.93, 3.73, 13.13], [3.87, 9.75, 14.06], [-0.0, 6.34, 14.45], [-0.0, 3.53, 15.14], [-1.87, 8.28, 15.42], [-1.97, 5.43, 16.16], [3.86, 10.46, 16.5], [0.01, 8.17, 17.63], [-0.01, 4.64, 17.96], [-0.03, 1.82, 18.5], [-1.89, 6.59, 18.79], [-2.04, 3.79, 19.51], [3.8, 8.4, 19.81], [2.41, 6.82, 33.05], [1.02, 11.85, 32.82], [-0.48, 13.52, 32.37], [1.48, 5.14, 30.49], [3.82, 6.82, 30.55], [-0.55, 13.52, 28.67], [0.92, 11.85, 28.28], [2.39, 6.82, 27.9], [0.38, 15.2, 26.06], [-1.96, 13.52, 26.04], [2.4, 6.8, 24.12], [0.94, 11.83, 23.81], [-0.54, 13.5, 23.48], [1.08, 5.14, 21.57], [3.7, 6.53, 21.51], [2.41, 10.17, 33.05], [1.02, 15.2, 32.82], [5.32, 8.5, 32.37], [1.48, 8.5, 30.49], [3.82, 10.17, 30.55], [5.26, 8.49, 28.67], [0.92, 15.2, 28.28], [2.39, 10.17, 27.9], [0.39, 1.79, 26.04], [3.85, 8.49, 26.03], [2.43, 10.15, 24.14], [0.9, 15.2, 23.87], [5.22, 8.5, 23.44], [1.54, 8.43, 21.58], [4.07, 10.32, 21.36], [-3.39, 5.14, 33.05], [1.02, 1.79, 32.82], [-0.48, 3.47, 32.37], [1.48, 11.85, 30.49], [-1.98, 5.14, 30.55], [-0.55, 3.47, 28.67], [0.92, 1.79, 28.28], [-3.41, 5.14, 27.9], [0.38, 5.16, 26.05], [-1.95, 3.45, 26.07], [-3.39, 5.15, 24.24], [0.91, 1.8, 23.83], [-0.58, 3.47, 23.51], [1.64, 11.86, 21.69], [-1.93, 5.31, 21.59], [-3.39, 8.49, 33.05], [1.02, 5.14, 32.82], [-0.48, 6.82, 32.37], [-4.33, 6.82, 30.49], [-1.98, 8.49, 30.55], [-0.55, 6.82, 28.67], [0.92, 5.14, 28.28], [-3.41, 8.5, 27.9], [0.41, 8.51, 26.04], [-1.94, 6.85, 26.07], [-3.4, 8.51, 24.15], [0.9, 5.15, 23.83], [-0.57, 6.85, 23.52], [-4.34, 6.81, 21.74], [-1.84, 8.39, 21.39], [-3.39, 11.84, 33.05], [1.02, 8.49, 32.82], [-0.48, 10.17, 32.37], [-4.33, 10.17, 30.49], [-1.98, 11.84, 30.55], [-0.55, 10.17, 28.67], [0.92, 8.5, 28.28], [2.39, 3.47, 27.9], [0.4, 11.83, 26.04], [-1.95, 10.18, 26.02], [2.39, 3.49, 24.13], [0.94, 8.51, 23.78], [-0.57, 10.15, 23.38], [-4.38, 10.23, 21.63], [-2.07, 11.9, 21.52]], "relaxed_positions_A": [[-0.0, 13.57, 7.27], [0.0, 9.78, 7.83], [-3.87, 6.97, 8.37], [1.94, 11.81, 8.62], [1.94, 8.91, 9.27], [0.0, 13.72, 9.72], [-0.0, 11.37, 10.64], [-3.87, 8.03, 11.1], [1.93, 13.58, 11.76], [1.93, 9.98, 12.09], [0.0, 15.53, 12.74], [0.0, 12.11, 13.13], [0.0, 9.75, 14.06], [-3.87, 6.34, 14.45], [1.93, 11.87, 15.15], [0.0, 16.65, 15.43], [-0.01, 13.75, 16.06], [-0.0, 10.39, 16.56], [-3.81, 8.02, 17.29], [1.97, 13.02, 17.86], [1.99, 10.16, 18.54], [0.02, 15.02, 18.54], [-0.34, 13.43, 20.61], [-0.23, 10.18, 20.48], [1.93, 5.19, 7.27], [-3.86, 9.78, 7.83], [3.87, 6.97, 8.37], [-1.93, 11.81, 8.62], [-1.93, 8.91, 9.27], [1.93, 5.34, 9.72], [1.93, 2.99, 10.64], [3.87, 8.03, 11.1], [-1.93, 13.58, 11.76], [-1.93, 9.98, 12.09], [1.93, 7.15, 12.74], [1.93, 3.73, 13.13], [-3.87, 9.75, 14.06], [3.87, 6.34, 14.45], [-1.93, 11.86, 15.14], [1.88, 8.29, 15.47], [1.96, 5.41, 16.16], [-3.88, 10.41, 16.48], [3.86, 8.06, 17.36], [-1.95, 13.01, 17.86], [-2.04, 10.17, 18.48], [1.99, 6.6, 18.73], [1.99, 3.71, 19.48], [-3.86, 8.42, 19.68], [-1.93, 5.19, 7.27], [3.87, 9.78, 7.83], [0.0, 6.97, 8.37], [0.0, 3.43, 8.62], [0.0, 0.54, 9.27], [-1.93, 5.34, 9.72], [-1.93, 2.99, 10.64], [0.0, 8.03, 11.1], [-0.0, 5.2, 11.76], [-0.0, 1.6, 12.09], [-1.93, 7.15, 12.74], [-1.93, 3.73, 13.13], [3.87, 9.75, 14.06], [0.0, 6.34, 14.45], [0.0, 3.51, 15.15], [-1.87, 8.28, 15.44], [-1.96, 5.42, 16.18], [3.86, 10.42, 16.51], [0.02, 8.16, 17.67], [0.02, 4.66, 17.96], [-0.0, 1.85, 18.49], [-1.91, 6.57, 18.81], [-2.04, 3.81, 19.57], [3.86, 8.44, 19.86], [2.38, 6.82, 33.08], [0.99, 11.85, 32.85], [-0.51, 13.53, 32.4], [1.45, 5.15, 30.53], [3.79, 6.82, 30.58], [-0.58, 13.52, 28.7], [0.9, 11.85, 28.31], [2.36, 6.82, 27.93], [0.36, 15.2, 26.08], [-1.98, 13.51, 26.08], [2.37, 6.81, 24.16], [0.9, 11.83, 23.84], [-0.6, 13.49, 23.49], [1.05, 5.12, 21.6], [3.65, 6.54, 21.53], [2.38, 10.17, 33.08], [0.99, 15.2, 32.85], [5.3, 8.5, 32.4], [1.45, 8.5, 30.53], [3.79, 10.17, 30.58], [5.23, 8.5, 28.7], [0.9, 15.2, 28.31], [2.36, 10.17, 27.93], [0.37, 1.79, 26.08], [3.83, 8.5, 26.06], [2.38, 10.16, 24.16], [0.87, 15.2, 23.88], [5.18, 8.49, 23.45], [1.55, 8.44, 21.6], [3.97, 10.36, 21.44], [-3.42, 5.14, 33.08], [0.99, 1.8, 32.85], [-0.51, 3.47, 32.4], [1.45, 11.85, 30.53], [-2.01, 5.14, 30.58], [-0.58, 3.47, 28.7], [0.9, 1.8, 28.31], [-3.44, 5.15, 27.93], [0.37, 5.15, 26.09], [-1.97, 3.46, 26.1], [-3.44, 5.14, 24.25], [0.88, 1.79, 23.86], [-0.61, 3.48, 23.55], [1.55, 11.87, 21.7], [-1.99, 5.33, 21.64], [-3.42, 8.49, 33.08], [0.99, 5.15, 32.85], [-0.51, 6.82, 32.4], [-4.35, 6.82, 30.53], [-2.01, 8.5, 30.58], [-0.58, 6.82, 28.7], [0.9, 5.15, 28.31], [-3.44, 8.5, 27.93], [0.39, 8.51, 26.07], [-1.97, 6.84, 26.08], [-3.44, 8.51, 24.15], [0.89, 5.15, 23.87], [-0.59, 6.85, 23.53], [-4.41, 6.81, 21.72], [-1.91, 8.37, 21.43], [-3.42, 11.84, 33.08], [0.99, 8.5, 32.85], [-0.51, 10.18, 32.4], [-4.35, 10.17, 30.53], [-2.01, 11.85, 30.58], [-0.58, 10.17, 28.7], [0.9, 8.5, 28.31], [2.36, 3.47, 27.93], [0.37, 11.83, 26.07], [-1.98, 10.17, 26.05], [2.36, 3.48, 24.16], [0.91, 8.51, 23.81], [-0.6, 10.15, 23.42], [-4.45, 10.22, 21.65], [-2.1, 11.86, 21.54]], "largest_force_eV_per_A": 0.016}, "notes_on_the_results": {"warnings": ["The joined cell has rearranged, moving an atom of Ge in ScGe₂ by 1.8 Å, and another search could end elsewhere."]}, "run_times": ["structure search with the learned potential PET-MAD and D3 (147 atoms): 192 s on 16 vCPUs (AMD EPYC).", "r²SCAN+rVV10 relaxation of a slab in our DFT code, 5 runs (72 to 147 atoms): 55 to 347 s each on 16 vCPUs (AMD EPYC, Intel Xeon).", "r²SCAN+rVV10 single point of a slab in our DFT code, 2 runs (147 atoms): 188 to 209 s each on 60 vCPUs (AMD EPYC).", "r²SCAN+rVV10 single point of a slab in our DFT code, 3 runs (72 to 75 atoms): 98 to 109 s each on 16 vCPUs (AMD EPYC)."]}